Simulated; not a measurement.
{"formula": "Y2ScRhGa3Sn2", "space_group": "Amm2", "property": "Mössbauer parameters", "of": {"nucleus": "119Sn"}, "method": {"name": "r²SCAN", "program": "dft", "known_error": "In our tests its isomer shifts missed 27 measured ones by 0.12 mm/s on average, and its splittings were typically a quarter off, and too large for tin(II)."}, "notes": ["The parameters are for atoms at rest. Velocities are for the γ ray of 23.87 keV. The splitting has the sign of eQVzz, for the excited level's tabulated quadrupole moment Q of −132 mb (Stone, IAEA, INDC(NDS)-0833, 2021).", "The isomer shift is against CaSnO₃ or SnO₂, from the density at the nucleus by a straight line that is fitted to the measured shifts of 27 sites. How well it ranks similar crystals hasn't been tested.", "Spin–orbit coupling is left out, which can move the gradients at and beside Sn. In our tests it moved some heavy elements' by next to nothing, and Bi's in Bi₂Se₃ by over half."], "structure": {"cell": {"a": 4.272, "b": 12.098, "c": 7.307}, "sites": [["Y", "4d", 0, 0.1982, 0], ["Sc", "2a", 0, 0, 0.4264], ["Rh", "2a", 0, 0, 0.7866], ["Ga", "2b", 0.5, 0, 0.0082], ["Ga", "4e", 0.5, 0.1148, 0.6855], ["Sn", "4e", 0.5, 0.1565, 0.3]], "relaxed_in": "r²SCAN", "starting_structure": "a calculated one from the Open Quantum Materials Database"}, "values": {"sites": {"Sn": {"isomer_shift_mm_per_s": 1.82, "quadrupole_splitting_mm_per_s": 1.38, "Vzz_1e21_V_per_m2": -16.6, "asymmetry": 0.07, "Vzz_axis": "along a"}}}, "ground_state": {"method": "r²SCAN", "program": "dft", "energy_above_hull_meV_per_atom": 54, "magnetic_order": "none"}, "notes_on_the_results": {"notes": ["By Löwdin's projections, Sn's valence shell holds 1.27 s and 3.05 p electrons, of which the p orbital along the axis of Vzz holds 1.18 electrons, and the two across it 0.94 each on average. These counts move charge from anions to cations, so they compare only between sites with like neighbours, and to about 0.03 electron. In our tests such counts followed large changes of a gradient, but not always those of about 10%. In a few test crystals an s electron was worth about +3.6 mm/s of shift, and a p electron −0.4."]}, "run_times": {"this_property": ["r²SCAN single point with electric field gradients, 2 runs (9 atoms): 21 s (1,008 k-points) and 37 s (2,112 k-points) on 16 vCPUs (AMD EPYC).", "r²SCAN single point (9 atoms, 448 k-points): 65 s on 4 vCPUs (AMD EPYC).", "Together these used 20 vCPU-minutes."]}}